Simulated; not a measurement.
{"series": "Loss of X from SX2 as a radical, in the gas", "what_changes": "the ligand X", "about": "These values are gathered from the members' own records, and the series may have further members that aren't given here. A pair of members is compared in the methods that have both. The methods disagree on it if two put it in opposite orders, each by more than any stated margin, and it's otherwise too close to tell if one is within that margin. Signs are counted likewise. A percentage is null where the mean size is within the margin. Agreement between methods doesn't show that they're right.", "quantities": [{"quantity": "the reaction's enthalpy at 298 K, in kJ/mol", "methods_and_checks": ["Single points, in Gaussian bases, on PBE0-D3(BJ) structures, with shared vibrational and spin–orbit terms. CCSD(T) is in a triple-zeta basis, with MP2's correction to quadruple zeta. A member may never have been made. The check that follows covers only the members that are marked as within it. On 36 measured main-group bond enthalpies (nearly all to H, halogens or alkyls, and none of them to Ga or In), ωB97M-V is off by a mean of 10 kJ/mol (3.1%), and passes the marks that were set beforehand."], "members": [{"member": "SH2 (X = H)", "ωB97M-V": 381.2, "PBE0-D3(BJ)": 370.6, "r²SCAN-D4": 372.2, "ωB97M(2)": 380.5, "CCSD(T)": 377.7}, {"member": "SMe2 (X = Me)", "ωB97M-V": 307.1, "PBE0-D3(BJ)": 300.0, "r²SCAN-D4": 281.5, "ωB97M(2)": 308.9, "CCSD(T)": 300.2}, {"member": "SEt2 (X = Et)", "ωB97M-V": 302.5, "PBE0-D3(BJ)": 293.0, "r²SCAN-D4": 275.0, "ωB97M(2)": 306.5, "CCSD(T)": 300.2}, {"member": "SF2 (X = F)", "ωB97M-V": 379.0, "PBE0-D3(BJ)": 364.7, "r²SCAN-D4": 371.0, "ωB97M(2)": 371.9, "CCSD(T)": 367.1}, {"member": "SCl2 (X = Cl)", "ωB97M-V": 257.5, "PBE0-D3(BJ)": 255.7, "r²SCAN-D4": 254.6, "ωB97M(2)": 250.5, "CCSD(T)": 244.3}, {"member": "SBr2 (X = Br)", "ωB97M-V": 196.9, "PBE0-D3(BJ)": 205.1, "r²SCAN-D4": 204.4, "ωB97M(2)": 201.6, "CCSD(T)": 196.6}, {"member": "SI2 (X = I)", "note": "SI has a degenerate ground state, whose spin–orbit lowering (about 9 kJ/mol to first order) is treated only roughly, and may be missed in part or wholly. Every method shares that error.", "ωB97M-V": 144.3, "PBE0-D3(BJ)": 153.6, "r²SCAN-D4": 147.3, "ωB97M(2)": 152.3, "CCSD(T)": 148.6}, {"member": "S(NH2)2 (X = NH2, amido)", "ωB97M-V": 254.6, "PBE0-D3(BJ)": 247.7, "r²SCAN-D4": 233.5, "ωB97M(2)": 256.3, "CCSD(T)": 246.8}, {"member": "S(NMe2)2 (X = NMe2, dimethylamido)", "ωB97M-V": 205.3, "PBE0-D3(BJ)": 195.1, "r²SCAN-D4": 177.4, "ωB97M(2)": 212.0, "CCSD(T)": 207.5}, {"member": "S(NEtMe)2 (X = NEtMe, ethylmethylamido)", "ωB97M-V": 199.7, "PBE0-D3(BJ)": 189.4, "r²SCAN-D4": 171.2, "ωB97M(2)": 206.0, "CCSD(T)": 202.1}, {"member": "S(NEt2)2 (X = NEt2, diethylamido)", "ωB97M-V": 194.2, "PBE0-D3(BJ)": 182.7, "r²SCAN-D4": 163.8, "ωB97M(2)": 199.4, "CCSD(T)": 196.1}, {"member": "S(OH)2 (X = OH, hydroxo)", "ωB97M-V": 312.8, "PBE0-D3(BJ)": 303.2, "r²SCAN-D4": 299.7, "ωB97M(2)": 312.3, "CCSD(T)": 305.5}, {"member": "S(OMe)2 (X = OMe, methoxo)", "ωB97M-V": 264.2, "PBE0-D3(BJ)": 249.9, "r²SCAN-D4": 243.7, "ωB97M(2)": 269.3, "CCSD(T)": 268.0}, {"member": "S(OEt)2 (X = OEt, ethoxo)", "ωB97M-V": 264.0, "PBE0-D3(BJ)": 249.1, "r²SCAN-D4": 243.1, "ωB97M(2)": 270.3, "CCSD(T)": 269.5}, {"member": "S(OiPr)2 (X = OiPr, isopropoxo)", "ωB97M-V": 272.2, "PBE0-D3(BJ)": 257.3, "r²SCAN-D4": 250.4, "ωB97M(2)": 276.5, "CCSD(T)": 275.0}, {"member": "S(OtBu)2 (X = OtBu, tert-butoxo)", "ωB97M-V": 271.7, "PBE0-D3(BJ)": 255.7, "r²SCAN-D4": 250.3, "ωB97M(2)": 275.4, "CCSD(T)": 274.0}], "agreement": {"margin": 4.0, "all methods": {"on_each_member's_sign": {"agree": 16, "disagree": 0}, "on_each_pair's_order": {"agree": 105, "disagree": 7, "too_close_to_tell": 8}}, "PBE0-D3(BJ) against ωB97M-V": {"on_each_member's_sign": {"agree": 16, "disagree": 0}, "on_each_pair's_order": {"agree": 106, "disagree": 3, "too_close_to_tell": 11}, "mean_difference": -8.4, "mean_absolute_difference_as_percent_of_the_mean_size": 4.0, "mean_absolute_difference_in_changes_between_members_as_percent_of_their_mean_size": 10.6}, "r²SCAN-D4 against ωB97M-V": {"on_each_member's_sign": {"agree": 16, "disagree": 0}, "on_each_pair's_order": {"agree": 109, "disagree": 5, "too_close_to_tell": 6}, "mean_difference": -16.8, "mean_absolute_difference_as_percent_of_the_mean_size": 6.9, "mean_absolute_difference_in_changes_between_members_as_percent_of_their_mean_size": 17.7}, "ωB97M(2) against ωB97M-V": {"on_each_member's_sign": {"agree": 16, "disagree": 0}, "on_each_pair's_order": {"agree": 112, "disagree": 0, "too_close_to_tell": 8}, "mean_difference": 2.66, "mean_absolute_difference_as_percent_of_the_mean_size": 1.7, "mean_absolute_difference_in_changes_between_members_as_percent_of_their_mean_size": 6.5}, "CCSD(T) against ωB97M-V": {"on_each_member's_sign": {"agree": 16, "disagree": 0}, "on_each_pair's_order": {"agree": 113, "disagree": 0, "too_close_to_tell": 7}, "mean_difference": -1.75, "mean_absolute_difference_as_percent_of_the_mean_size": 1.9, "mean_absolute_difference_in_changes_between_members_as_percent_of_their_mean_size": 9.1}}}, {"quantity": "the length of the bond that breaks, in Å", "methods_and_checks": ["Relaxed in PBE0-D3(BJ), in the DFT code. On 33 measured gas-phase bond lengths, PBE0-D3(BJ) is off by a mean of 0.009 Å (0.5%), and passes the marks that were set beforehand."], "members": [{"member": "SH2 (X = H)", "PBE0-D3(BJ)": 1.341}, {"member": "SMe2 (X = Me)", "PBE0-D3(BJ)": 1.796}, {"member": "SEt2 (X = Et)", "PBE0-D3(BJ)": 1.807}, {"member": "SF2 (X = F)", "PBE0-D3(BJ)": 1.592}, {"member": "SCl2 (X = Cl)", "PBE0-D3(BJ)": 2.009}, {"member": "SBr2 (X = Br)", "PBE0-D3(BJ)": 2.171}, {"member": "SI2 (X = I)", "PBE0-D3(BJ)": 2.373}, {"member": "S(NH2)2 (X = NH2, amido)", "PBE0-D3(BJ)": 1.672}, {"member": "S(NMe2)2 (X = NMe2, dimethylamido)", "PBE0-D3(BJ)": 1.671}, {"member": "S(NEtMe)2 (X = NEtMe, ethylmethylamido)", "PBE0-D3(BJ)": 1.676}, {"member": "S(NEt2)2 (X = NEt2, diethylamido)", "PBE0-D3(BJ)": 1.683}, {"member": "S(OH)2 (X = OH, hydroxo)", "PBE0-D3(BJ)": 1.637}, {"member": "S(OMe)2 (X = OMe, methoxo)", "PBE0-D3(BJ)": 1.628}, {"member": "S(OEt)2 (X = OEt, ethoxo)", "PBE0-D3(BJ)": 1.628}, {"member": "S(OiPr)2 (X = OiPr, isopropoxo)", "PBE0-D3(BJ)": 1.626}, {"member": "S(OtBu)2 (X = OtBu, tert-butoxo)", "PBE0-D3(BJ)": 1.627}]}]}